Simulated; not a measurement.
{"formula": "CsK2LiCl4", "space_group": "Cmcm", "property": "refractive index and optical absorption", "method": {"name": "r²SCAN+rVV10 by independent particles, moved to HSE06's gap, without excitons, local fields, phonons or spin–orbit coupling", "program": "dft", "known_error": "In our tests on 54 crystals with direct gaps over 1.2 eV, it missed the refractive index measured below the gap by 3% on average, while Abbe numbers were about a quarter too high, and absorption near the edge was often only half the measured."}, "notes": ["The onsets rest on HSE06's gap, which is too narrow in such halides, and leave out excitons, which lower a real edge and so take back part of that error. In our tests on five, that gap lay from 1.5 eV under the measured edge of absorption to 0.3 above it.", "The remaining notes are on the crystal's structure and ground state.", "The gap of a halide in r²SCAN+rVV10 is typically 25 to 35% too narrow, by our tests."], "values": {"refractive_index_at_long_wavelengths": 1.57, "electronic_permittivity": 2.46, "refractive_index_at_589_nm": 1.58, "refractive_index_at_589_nm_by_polarisation": {"along a": 1.59, "along b": 1.59, "along c": 1.58}, "birefringence_at_long_wavelengths": 0.006, "birefringence_at_589_nm": 0.006, "abbe_number": 51, "onset_of_direct_absorption_at_1_per_μm_eV": 6.56, "onset_above_band_gap_eV": 0.08, "onset_of_direct_absorption_at_10_per_μm_eV": 7.28, "direct_absorption_at_589_nm_per_μm": 0, "efficiency_of_an_ideal_solar_cell_0.5_μm_thick_by_direct_absorption_percent": 0.0}, "structure": {"cell": {"a": 4.317, "b": 14.953, "c": 14.996}, "sites": [["Cs", "4c", 0, 0.1001, 0.25], ["K", "8f", 0, 0.366, 0.0482], ["Li", "4c", 0, 0.8305, 0.25], ["Cl", "4a", 0, 0, 0], ["Cl", "4c", 0, 0.4123, 0.25], ["Cl", "8f", 0, 0.2626, 0.6264]], "relaxed_in": "r²SCAN+rVV10", "starting_structure": "a calculated one from the Alexandria database"}, "ground_state": {"method": "r²SCAN+rVV10", "program": "dft", "energy_above_hull_meV_per_atom": 17, "magnetic_order": "none"}, "notes_on_the_results": {"notes": ["Every transition is moved up by 0.77 eV, which makes the least direct gap 6.47 eV, as in HSE06. That is also its band gap.", "The transition across r²SCAN+rVV10's least direct gap, at Γ, is allowed: its Kane energy 2|p|²/m is 1.17 eV, as a mean over polarisations (3.5 along a, 0.00 along b and 0.00 along c). That is summed over the 2 transitions within about 0.03 eV of the lowest. Another strong transition lies only 0.09 eV higher, and isn't counted.", "Some polarisation reaches 1 per μm at 6.50 eV, and at 6.59 eV all of them do, a spread of 0.09 eV. By axis, it is first reached at 6.50 eV along a, 6.59 eV along b and 6.56 eV along c.", "Up to 13 eV, the mean ε₂, smoothed by 0.1 eV, has peaks of 3.4 at 8.8 eV and 3.1 at 12.3 eV."]}, "run_times": {"this_property": ["HSE06 single point with band energies (16 atoms, 12 k-points, bands at 4 k-points): 26 s on 16 vCPUs (Intel Xeon).", "r²SCAN+rVV10 single point with independent-particle optics (16 atoms, 48 k-points, 24-point k-mesh for the optics, 150 bands, k·p interpolation between the k-points): 2.2 min on 4 vCPUs (Intel Xeon).", "r²SCAN+rVV10 single point with independent-particle optics (16 atoms, 48 k-points, 1 k-point for the optics, 53 empty bands): 77 s on 4 vCPUs (Intel Xeon).", "Together these used 21 vCPU-minutes."]}}